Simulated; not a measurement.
{"formula": "Tl3VSe4", "space_group": "I-43m", "property": "band gap under pressure", "method": {"name": "r²SCAN+rVV10, from cells of slightly less and more volume with the shape and atoms relaxed, at 0 K", "program": "dft", "known_error": "In our tests of r²SCAN on nine mostly stiff crystals without moments, the gap's dE/d ln V was on average 1.0 eV from the measured one and its dE/dP 7 meV per GPa, though a soft crystal's error per GPa can be many times that."}, "notes": ["The slopes leave out spin–orbit coupling, which can change them.", "The remaining notes are on the crystal's structure and ground state.", "The gap in r²SCAN+rVV10 is typically 20 to 30% too narrow, by our tests."], "values": {"gap_slope_with_pressure_meV_per_GPa": -65.9, "gap_slope_with_log_volume_eV": 1.83, "least_direct_gap_slope_with_log_volume_eV": 1.83, "hydrostatic_bulk_modulus_GPa": 27.8}, "structure": {"cell": {"a": 7.729}, "sites": [["Tl", "6b", 0, 0.5, 0.5], ["V", "2a", 0, 0, 0], ["Se", "8c", 0.1703, 0.1703, 0.1703]], "relaxed_in": "r²SCAN+rVV10", "starting_structure": "a calculated one from the Materials Project"}, "ground_state": {"method": "r²SCAN+rVV10", "program": "dft", "energy_above_hull_meV_per_atom": 0, "band_gap_eV": 1.76, "band_gap_with_spin_orbit_eV": 1.74, "magnetic_order": "none"}, "notes_on_the_results": {"notes": ["With 2% less and more volume (steps of 0.02 in ln V), and the shape and atoms relaxed, the pressure changes by +0.58 and −0.53 GPa, which is a bulk modulus of 27.8 GPa.", "The r²SCAN+rVV10 gap changes by −40 meV when squeezed and by +33 meV when stretched, so dE/d ln V is 1.83 eV and dE/dP is −65.9 meV per GPa.", "The gap stays direct, so the least direct gap has nearly the same slope."]}, "run_times": {"this_property": ["r²SCAN+rVV10 relaxation in a fixed cell, 3 runs (8 atoms, 6×6×6 k-mesh): from 17 s (1 step) to 31 s (3 steps) on 4 vCPUs (AMD EPYC), summing to 74 s.", "r²SCAN+rVV10 single point with band energies, 3 runs (8 atoms, bands at 22 k-points): from 17 s to 18 s (both of those: 4×4×4 k-mesh) on 4 vCPUs (AMD EPYC), summing to 52 s.", "Together these used 8.4 vCPU-minutes."]}}